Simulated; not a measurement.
{"formula": "Zr2NbBi", "space_group": "P4/mmm", "property": "relaxed structure and formation energy", "method": {"name": "r²SCAN", "program": "dft", "known_error": "On compounds other than oxides and halides in our tests, it missed measured formation enthalpies by 0.06 eV per atom and volumes by 1.6% on average. Its competing phases and elements may have used any of our builds. Put on one zero, their energies agreed within 0.13 meV per atom in nine of ten, but about one magnetic run in fifty ended in another state."}, "notes": ["A learned potential took the relaxation's first steps, and DFT finished it. No distortion of lower symmetry was looked for, except any that an order of spins or orbitals brings, so the crystal may be unstable against one.", "The values with spin–orbit coupling rest on a further run, with no atom moved. All the others leave it out. In our tests on four compounds of Pb, formation energies lay 0.12 eV per atom below measured enthalpies on average without the coupling, and 0.03 below with it.", "The hull is built from a list of measured and predicted phases of these elements, in the same method. Most of those were relaxed by a learned potential and then loosely by DFT, which in a few left the potential's cell as it was.", "In our tests the cohesive energies of 22 transition metals missed by 0.4 eV per atom on average, and a compound carries its elements' errors in proportion.", "Without spin–orbit coupling, which lowers free atoms of Tl, Pb, Bi and Po, the cohesive energy is too high.", "The states at the Fermi level are averaged over about 0.1 eV.", "The formation energy is relative to ω-Zr (lower in r²SCAN than its usual form), bcc Nb and rhombohedral Bi.", "Our list of phases has no other structure of this formula, so none was compared."], "values": {"formation_energy_eV_per_atom": -0.242, "energy_above_hull_meV_per_atom": 70, "cohesive_energy_eV_per_atom": 5.27, "band_gap_eV": 0.0, "states_at_fermi_level_per_eV_per_atom": 0.58, "unenhanced_sommerfeld_coefficient_mJ_per_K2_per_mol_of_atoms": 1.38, "density_g_per_cm3": 9.16, "volume_Å3_per_atom": 21.96, "magnetic_order": "none", "formation_energy_with_spin_orbit_eV_per_atom": -0.218, "band_gap_with_spin_orbit_eV": 0.0, "states_at_fermi_level_with_spin_orbit_per_eV_per_atom": 0.6, "dimensions_of_bonding": 3, "is_polar": false, "nearest_neighbours_Å": {"Zr–Nb": 3.04, "Zr–Bi": 3.1}, "neighbours": {"Zr": "4 Nb at 3.04 Å, 6 Zr (1 at 3.08, 1 at 3.32 and 4 at 3.70 Å) and 4 Bi at 3.10 Å", "Nb": "8 Zr at 3.04 Å and 2 Bi at 3.20 Å", "Bi": "8 Zr at 3.10 Å and 2 Nb at 3.20 Å"}, "shortest_distances_of_other_pairs_Å": {"Nb–Nb": 3.7, "Bi–Bi": 3.7}, "lowest_mixture_of_other_formulas": [{"formula": "Zr2Bi", "space_group": "I4/mmm", "share_of_atoms": 0.75, "formation_energy_eV_per_atom": -0.416, "structure_is_by_analogy": true}, {"formula": "Nb", "share_of_atoms": 0.25}], "energy_above_that_mixture_meV_per_atom": 70}, "structure": {"cell": {"a": 3.703, "c": 6.404}, "sites": [["Zr", "2g", 0, 0, 0.2406], ["Nb", "1c", 0.5, 0.5, 0], ["Bi", "1d", 0.5, 0.5, 0.5]], "relaxed_in": "r²SCAN", "before_relaxation": {"source": "a calculated one from the Alexandria database", "space_group": "P4/mmm", "cell": {"a": 3.706, "c": 6.464}, "sites": [["Zr", "2g", 0, 0, 0.2384], ["Nb", "1c", 0.5, 0.5, 0], ["Bi", "1d", 0.5, 0.5, 0.5]]}}, "notes_on_the_results": {"notes": ["No lower state came from starting with parallel or opposed spins."]}, "run_times": {"relaxation_and_ground_state": ["The learned potential PET-MAD, first guess at the structure, which DFT may not use (4 atoms): 11 s on 4 vCPUs (AMD EPYC).", "r²SCAN single point, 12 runs: from 3 s (4 atoms, 384 k-points, light settings) to 49 s (8 atoms, 250 k-points, spin-polarised, light settings) on 4 vCPUs, summing to 2.6 min.", "r²SCAN relaxation (4 atoms, 392 k-points, 5 steps): 8 s on 4 vCPUs (AMD EPYC).", "r²SCAN relaxation (4 atoms, 2,268 k-points, 4 steps): 13 s on 16 vCPUs (Intel Xeon).", "r²SCAN single point with band energies (4 atoms, 486 k-points, bands at 234 k-points): 7 s on 4 vCPUs (AMD EPYC).", "r²SCAN single point with density of states (4 atoms, 1,728 k-points): 32 s on 4 vCPUs (Intel Xeon).", "r²SCAN+SOC single point with density of states (4 atoms, 1,728 k-points): 28 s on 16 vCPUs (Intel Xeon).", "Together these used 25 vCPU-minutes."]}}